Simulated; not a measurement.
{"formula": "Ir3In2S2", "space_group": "R-3m", "property": "Mössbauer parameters", "of": {"nucleus": "193Ir"}, "method": {"name": "r²SCAN", "program": "dft", "known_error": "These runs use's own PAW data, which differ from the ground state's."}, "notes": ["Spin–orbit coupling is left out, which can move the gradients at and beside Ir and In. In our tests it moved some heavy elements' by next to nothing, and Bi's in Bi₂Se₃ by over half."], "values": {"sites": {"Ir": {"isomer_shift_mm_per_s": -1.12, "quadrupole_splitting_mm_per_s": -0.71, "Vzz_1e21_V_per_m2": -4.5, "asymmetry": 0.36, "Vzz_axis": "at 27° to its shortest bond (to S)"}}}, "structure": {"cell": {"a": 5.668, "c": 13.621}, "sites": [["Ir", "9d", 0.5, 0, 0.5], ["In", "3a", 0, 0, 0], ["In", "3b", 0, 0, 0.5], ["S", "6c", 0, 0, 0.2859]], "relaxed_in": "r²SCAN", "starting_structure": "a calculated one from the Alexandria database"}, "ground_state": {"method": "r²SCAN", "program": "dft", "energy_above_hull_meV_per_atom": 3, "magnetic_order": "none"}, "notes_on_the_results": {"notes": ["The parameters are for atoms at rest. Velocities are for the γ ray of 73 keV. The splitting has the sign of eQVzz, for the ground level's tabulated quadrupole moment Q of +751 mb (Stone, IAEA, INDC(NDS)-0833, 2021).", "By Löwdin's projections in the DFT code, Ir's d orbitals hold 8.08 electrons, and dxy + dx²−y² − (dxz + dyz)/2 − dz² is +0.17, with z along the axis of Vzz. These counts move charge from anions to cations, so they compare only between sites with like neighbours, and to about 0.03 electron. A positive imbalance makes Vzz more positive, but uneven p orbitals, which aren't counted, often outweigh it.", "The isomer shift is against Ir metal, from the density at the nucleus by a straight line that is fitted to the measured shifts of 7 sites. So few sites make the known error itself unsure, and five of them are complex ions, which we calculated in salts of our own choice."]}, "run_times": {"this_property": ["r²SCAN single point with electric field gradients (7 atoms, 15×15×15 k-mesh): 1.7 min on 4 vCPUs (Intel Xeon).", "r²SCAN single point with electric field gradients on a coarser k-mesh as a check (7 atoms, 12×12×12 k-mesh): 65 s on 4 vCPUs (Intel Xeon).", "r²SCAN single point (7 atoms, 9×9×9 k-mesh): 17 s on 4 vCPUs (AMD EPYC).", "Together these used 12 vCPU-minutes."]}}